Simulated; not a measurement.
{"step": "cyclo[CCCH2CH2CCHCH2CH]* + O* → cyclo[CCCH2CH2CCCH2CH]* + OH*", "face": "Ru(0001)", "about": "Part of a network of reactions for the thermal atomic layer deposition of Ru on itself. The slab was cut from the crystal at rev-vdW-DF2's lattice (a = 2.711, c = 4.276 Å), and is 6.4 Å thick, with its lowest 50% of atoms held. In rev-vdW-DF2's tests of this slab with Cl, CO and an adatom, a finer k-mesh than the energies' moved an energy of adsorption by up to 0.01 eV (0.5%), a wider cell (where the site was the same) by 0.01 eV (0.6%), and more held layers by 0.07 eV (3.3%), where the percentages are of those energies' mean size.", "method": "Plane-wave PAW DFT in our DFT code. rev-vdW-DF2 made the structures and vibrations, from starts that learned potentials proposed, and r²SCAN+rVV10, optB88-vdW and RPBE are single points on those structures. optB88-vdW is close kin to rev-vdW-DF2, so their agreement shows little, and RPBE has no dispersion, so it binds large fragments too weakly. A star marks what is adsorbed. Each fragment is alone in its cell on a clean face, where a film that grows is crowded and rough. Energies are electronic, with no zero-point energy unless they say so. The slab is Ru64, with its lowest 32 atoms held, in a cell of 1.02 nm² by 22.5 Å, with a dipole correction. Its k-mesh is 2×2 shifted for structures and 3×3 shifted for energies, which are extrapolated from a Gaussian smearing of 0.2 eV. Each energy had a search for lower electronic states. rev-vdW-DF2's also tested for a magnet, and the other methods have spin only where it found one. Wavenumbers are with the slab held still, so by the reduced mass the stretch of a bond to one of its atoms is too low, by up to about half where that atom is much the lighter. Reactants and products are each at their lowest found, and apart, from runs that aren't among those timed here. Atoms count as bonded within 1.22 times the sum of their covalent radii plus 0.1 Å, and hollows of different stacking aren't told apart.", "search": "The learned potential PET-MAD began 18 scans and 40 guesses with the bonds half made, and refined the lowest, which it also tried at 24 other places. Another learned potential climbed from 32 copies of the lowest tops. DFT tried 2 of the lowest paths, and a lower one may exist. Moves between sites and conformers are taken to be faster than the step. One calculator jumped between all these structures, which is the likely cause of any warning on its trajectory's energy.", "known_errors": ["Against 15 barriers of small molecules on Ru, Rh, Ir and NiAl, derived from measurements (three are those of functionals that match molecular beams, one of them RPBE), the mean absolute error was 0.41 eV (46% of the mean size) in rev-vdW-DF2, 0.50 (55%) in r²SCAN+rVV10, 0.35 (39%) in optB88-vdW and 0.16 (18%) in RPBE. On average rev-vdW-DF2 put the 7 from the gas 0.56 eV (77%) too low, the 5 splittings on the surface 0.29 eV (31%) too low and the 3 recombinations 0.28 eV (22%) too high. In rev-vdW-DF2, 29 differences between them of over 0.2 eV (0.87 on average) were 58% off, and 86% had the right sign. So rev-vdW-DF2 missed our pass mark (0.2 eV and 25%, with differences under 50% off and 85% right in sign). RPBE met it. Trends between faces are barely tested. No measured case had a halogen, a precursor or a large ligand, or was on Mo or a silicide.", "A random 162 steps were searched again on PET-MAD alone, about three times as hard and from another seed. In rev-vdW-DF2 its top was over 0.1 eV lower (about 14% of a typical barrier) in 24, and that much higher in 11. Only 10 of the lower ones were converged saddles that lead to the products, and those were at most 0.5 eV lower.", "As a test of the program alone, VASP made r²SCAN+rVV10 single points on the same structures for 1099 steps of smaller fragments without spin. Its barriers differed from our DFT code's by a mean 0.004 eV (0.6% of their mean size), and by at most 0.03."], "outcome": "The top is a saddle that was converged on DFT's forces, with a negative curvature along its mode. DFT relaxations from its two sides gave the structures before and after it. Those could stop at 0.05 eV/Å, so either may be a shelf and no true minimum.", "top_above_the_reactants_eV": {"rev-vdW-DF2": 1.36, "r²SCAN+rVV10": 1.41, "optB88-vdW": 1.4, "RPBE": 1.4, "range": "0.05 eV, 4% of their mean size (0.05 eV without RPBE)"}, "reaction_energy_eV": {"rev-vdW-DF2": 0.35, "r²SCAN+rVV10": 0.34, "optB88-vdW": 0.38, "RPBE": 0.35, "range": "0.04 eV, 11% of their mean size (0.04 eV without RPBE)", "signs": "agree"}, "rates": {"about": "By transition-state theory, at kT/h over the highest in free energy of the top and the two sides, with no tunnelling, diffusion or count of equivalent paths. Where two fragments meet, a constant is per site, and is to be multiplied by both coverages. The adsorbate's atoms vibrate harmonically on a rigid slab, with imaginary modes and those under 50 cm⁻¹ raised to that, which understates the entropy of what is loosely bound.", "°C": [200, 300, 400], "forward": {"rev-vdW-DF2_zero_point_change_to_the_top_eV": -0.14, "rev-vdW-DF2_prefactor_over_the_top_at_300_°C_per_s": "1.5e+13", "log10_rate_constant_per_s": {"rev-vdW-DF2": [0.1, 2.4, 4.1], "r²SCAN+rVV10": [-0.5, 1.9, 3.7], "optB88-vdW": [-0.4, 2.1, 3.8], "RPBE": [-0.4, 2.0, 3.7], "range": [0.6, 0.5, 0.4], "range_without_RPBE": [0.6, 0.5, 0.4]}}, "backward": {"rev-vdW-DF2_zero_point_change_to_the_top_eV": -0.13, "rev-vdW-DF2_prefactor_over_the_top_at_300_°C_per_s": "3.9e+12", "log10_rate_constant_per_s": {"rev-vdW-DF2": [3.2, 4.9, 6.0], "r²SCAN+rVV10": [2.5, 4.3, 5.5], "optB88-vdW": [3.1, 4.8, 5.9], "RPBE": [2.7, 4.4, 5.7], "range": [0.7, 0.6, 0.5], "range_without_RPBE": [0.7, 0.6, 0.5]}}}, "in_rev-vdW-DF2": {"apart": {"cyclo[CCCH2CH2CCHCH2CH]*": "C to 3 Ru (×2); C to 2 Ru; C to 1 Ru (×2)", "O*": "O to 3 Ru", "cyclo[CCCH2CH2CCCH2CH]*": "C to 3 Ru (×2); C to 2 Ru (×2); C to 1 Ru", "OH*": "O to 3 Ru"}, "along_the_path": {"before": {"eV_against_the_top_on_the_structures_mesh": -1.13, "parting_C10–H11_Å": 1.1, "forming_H11–O17_Å": 2.19, "bonded": "C to 3 Ru (×2); C to 2 Ru; C to 1 Ru (×2); O to 3 Ru"}, "top": {"eV_against_the_top_on_the_structures_mesh": 0.0, "parting_C10–H11_Å": 1.44, "forming_H11–O17_Å": 1.26, "bonded": "C to 3 Ru; C to 2 Ru (×3); H to 1 Ru; C to 1 Ru; O to 3 Ru"}, "after": {"eV_against_the_top_on_the_structures_mesh": -0.88, "parting_C10–H11_Å": 4.06, "forming_H11–O17_Å": 0.97, "bonded": "C to 3 Ru (×2); C to 2 Ru (×2); C to 1 Ru; O to 3 Ru"}}, "at_the_top": {"bonds_to_the_slab_Å": {"C1–Ru(s)": [2.0, 2.25, 2.49], "C2–Ru(s)": [2.13, 2.13], "C9–Ru(s)": [2.09, 2.2], "C10–Ru(s)": [2.16, 2.34], "H11–Ru(s)": [1.93], "C15–Ru(s)": [2.21], "O17–Ru(s)": [2.03, 2.1, 2.19]}, "own_bonds_Å": {"C1–C2": 1.43, "C2–C3": 1.53, "C3–C6": 1.56, "C6–C9": 1.53, "C9–C10": 1.41, "C10–C12": 1.52, "C1–C15": 1.45, "C12–C15": 1.53, "H11–O17": 1.26}, "bader_charge_e": -1.63, "bader_charges_e": {"C1": -0.32, "C2": -0.28, "C3": 0.05, "C6": 0.04, "C9": -0.27, "C10": -0.35, "C12": 0.05, "C15": -0.1, "O17": -0.94}, "work_function_eV": {"clean": 5.3, "with_it": 4.35}, "d_band_centre_of_the_bonded_atoms_when_clean_eV": -1.46, "largest_move_of_a_slab_atom_Å": 0.16, "wavenumbers_cm-1": "1503i 107 141 195 213 241 268 295 300 319 346 374 411 431 447 486 548 586 674 696 773 786 821 837 890 937 949 981 1003 1018 1048 1112 1134 1152 1180 1232 1245 1266 1278 1324 1374 1410 1412 1439 2804 2886 2921 2945 2952 2987 3010", "structure_Å": "C1 0.00 0.00 1.56; C2 -0.57 -1.30 1.69; C3 -1.31 -1.72 2.97; H4 -1.12 -2.78 3.19; H5 -0.93 -1.13 3.82; C6 -2.84 -1.51 2.77; H7 -3.28 -2.46 2.40; H8 -3.34 -1.32 3.74; C9 -3.17 -0.40 1.78; C10 -2.63 0.90 1.87; H11 -3.66 1.91 1.81; C12 -1.59 1.43 2.84; H13 -1.63 0.89 3.81; H14 -1.79 2.50 3.06; C15 -0.22 1.30 2.17; H16 0.63 1.76 2.69; O17 -4.50 2.75 1.39; Ru(s) 1.21 -0.44 0.04; Ru(s) -0.26 1.98 0.07; Ru(s) -1.70 -0.38 0.14; Ru(s) -0.28 -2.69 0.11; Ru(s) -4.34 -0.47 0.06; Ru(s) -2.96 1.98 0.02; Ru(s) -5.79 1.92 0.05; Ru(s) -4.34 4.37 0.06"}}, "run_times": ["a search for a fragment's poses with the learned potential PET-MAD (80 atoms): 690 s on 16 vCPUs (Intel Xeon).", "a search for a step's saddles with the learned potential PET-MAD (81 atoms): 1,098 s on 16 vCPUs (AMD EPYC).", "rev-vdW-DF2 search for a saddle and its ends in our DFT code, with the learned potential PET-MAD choosing the steps (81 atoms): 1,195 s on 16 vCPUs (Intel Xeon).", "rev-vdW-DF2 relaxation of a slab in our DFT code (64 atoms): 29 s on 16 vCPUs (AMD EPYC).", "rev-vdW-DF2 single point on a slab in our DFT code, with a search for lower electronic states, 3 runs (64 to 81 atoms): 16 to 370 s each on 16 vCPUs (AMD EPYC).", "r²SCAN+rVV10 single point on a slab in our DFT code, with a search for lower electronic states, 2 runs (64 to 81 atoms): 130 to 139 s each on 16 vCPUs (AMD EPYC).", "optB88-vdW single point on a slab in our DFT code, with a search for lower electronic states, 2 runs (64 to 81 atoms): 32 to 62 s each on 16 vCPUs (AMD EPYC, Intel Xeon).", "RPBE single point on a slab in our DFT code, with a search for lower electronic states, 2 runs (64 to 81 atoms): 24 to 41 s each on 16 vCPUs (AMD EPYC).", "searches for saddles and their ends with a learned potential, and not DFT (81 atoms): 16 s on one shared H100.", "rev-vdW-DF2 force constants of an adsorbate by finite differences in our DFT code, 3 runs (81 atoms): 433 to 565 s each on 16 vCPUs (AMD EPYC)."]}